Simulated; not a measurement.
{"formula": "ZrPt6Cd", "space_group": "P4/mmm", "property": "plasma frequency and Fermi velocity", "method": {"name": "r²SCAN", "program": "The DFT code and BoltzTraP2 26.3.1", "known_error": "In our tests on 28 metals, its plasma frequencies missed the measured ones by 13% in the median and were mostly too high, most of all in the magnets Fe and FeSn, at 1.7 and 2.6 times the measured."}, "notes": ["BoltzTraP2 interpolated the bands from 999 irreducible k-points. The sums over the Fermi surface are at 300 K, without spin–orbit coupling. The plasma frequency is Drude's, unscreened. All electrons are taken to have one mean free path λ, which isn't calculated. Correlations that make electrons heavier are left out."], "values": {"plasma_frequency_eV": 4.49, "rms_fermi_velocity_1e5_m_per_s": 4.04, "resistivity_times_mean_free_path_1e-16_ohm_m2": 11.3, "lowest_plasma_frequency_eV": 4.03, "highest_plasma_frequency_eV": 4.7, "resistivity_times_mean_free_path_along_best_axis_1e-16_ohm_m2": 10.6, "resistivity_times_mean_free_path_along_worst_axis_1e-16_ohm_m2": 13.0}, "structure": {"cell": {"a": 4.024, "c": 7.974}, "sites": [["Zr", "1a", 0, 0, 0], ["Pt", "1c", 0.5, 0.5, 0], ["Pt", "1d", 0.5, 0.5, 0.5], ["Pt", "4i", 0, 0.5, 0.2466], ["Cd", "1b", 0, 0, 0.5]], "relaxed_in": "r²SCAN", "starting_structure": "a calculated one from the Alexandria database"}, "ground_state": {"method": "r²SCAN", "program": "dft", "energy_above_hull_meV_per_atom": 0, "magnetic_order": "none"}, "notes_on_the_results": {"notes": ["The plasma frequency is 4.70 eV in the ab plane and 4.03 along c, with a root mean square of 4.49. On their own k-mesh, these sums have 0.76 states per eV and atom at the Fermi level.", "The resistivity times λ is 10.6 × 10⁻¹⁶ Ω m² in the ab plane and 13.0 along c, with a harmonic mean of 11.3."]}, "run_times": {"this_property": ["r²SCAN single point with band energies, 2 runs (8 atoms, 384 k-points): 21 s (bands at 65 k-points) and 28 s (bands at 160 k-points) on 4 vCPUs (Intel Xeon).", "r²SCAN single point with band energies, 5 runs (8 atoms, 384 k-points): from 16 s (bands at 369 k-points) to 26 s (bands at 320 k-points) on 16 vCPUs (Intel Xeon), summing to 97 s.", "BoltzTraP2, band interpolation and Boltzmann transport, 4 runs (8 atoms, 8 bands): from 5 s (65 irreducible k-points) to 10 s (999 irreducible k-points) on 4 vCPUs (AMD EPYC), summing to 28 s.", "Together these used 31 vCPU-minutes."]}}